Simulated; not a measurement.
{"material": "bilayer TaOsTe₄", "family": "van der Waals bilayers", "design": {"layer": "TaOsTe4"}, "joint": "bilayer TaOsTe₄", "method": "Two layers in vacuum, at 0 K, with their atoms and lattice relaxed in r²SCAN+rVV10 (PAW, 500 eV, and 700 eV for the lattice). They are also pressed up to 1.2 Å closer and relaxed again, and the lower minimum is kept. Stiffnesses are those between the layers' centres of mass, with each plane of atoms free to move as a whole, and that for shear is the mean of two directions. The parted layers keep the joint's lattice. Where a crystal has two unlike gaps that alternate, only one is calculated. Band gaps are found on a k-mesh, where any spin–orbit shift is r²SCAN's, and any shift to HSE06 is interpolated from a mesh that may be coarser. Energies and forces have no spin–orbit coupling or dipole correction. No other stacking, magnetic order or charge-density wave is sought.", "check_against_measurements": {"summary": "Against the shear modes of few-layer graphene, hBN and 18 stacks of chalcogenides, measured by Raman scattering or pump and probe, the mean shear stiffness was 38% off in a change between two of them, and it met the check's bar only without Bi₂Te₃ (Zhao et al., 2014), which had been set aside beforehand. It was too low in every case, and by 26 to 62% in the tellurides, among them MnBi₂Te₄ (Bartram et al., 2022), the only magnet or ternary, and one crystal's softer direction was threefold off (Froehlicher et al., 2017). Against breathing modes the normal stiffness was too low in 17 of 20 crystals, and most of its error is from Bi₂Te₃ and MnBi₂Te₄, whose measurements others contradict. The gap was 0.15 Å wider on average than 26 bulk crystals' (Crystallography Open Database), or 0.08 Å without the four whose outermost atoms are pnictogens. The work of separation missed its bar, and at 0.19 J/m² off in a change did no better than predicting none.", "properties": {"shear stiffness": {"bar": "met", "least_change_taken_as_resolved": "40%"}, "normal stiffness": {"bar": "missed, with an error in a change of 76% on all 20 crystals, against a bar of 28%, and 104% for predicting no change", "least_change_taken_as_resolved": "80%"}, "gap between the layers": {"bar": "missed, with an error in a change of 0.33 Å, against a bar of 0.15, and 0.64 for predicting no change", "least_change_taken_as_resolved": "0.35 Å"}}, "failed": {"work of separation": "an error in a change of 0.19 J/m², against a bar of 0.10 and 0.19 for predicting no change"}}, "start": "The layers began as they lie in a library's structure of the crystal, which a learned potential had relaxed. Their gap began at 2.76 Å. Once relaxed, they were pressed 1.2 Å closer and relaxed again, which led to the same energy, within 0.002 J/m².", "spins": "The calculation has no spin polarisation.", "k_mesh": [14, 5], "values": {"normal_stiffness_GPa_per_nm": 43.4, "breathing_mode_per_cm": 19.6, "breathing_mode_share_of_rigid_motion": 1.0, "shear_stiffness_GPa_per_nm": 22.2, "shear_modes_per_cm": [9.5, 17.5], "gap_between_outermost_nuclei_angstrom": 2.673, "nearest_atoms": "Te–Te", "nearest_distance_angstrom": 3.84, "work_of_separation_J_per_m2": 0.361, "rigid_pull_angstrom_and_J_per_m2": [[-0.355, 0.0461], [-0.175, 0.0093], [0.005, 0.0], [0.185, 0.0075], [0.365, 0.0256], [0.545, 0.0498], [0.725, 0.0771], [0.905, 0.105], [1.085, 0.1322]], "one_layer_as_it_lies_in_the_joint": {"method": "r²SCAN+rVV10 without spin–orbit coupling", "band_gap_eV": 0}, "bilayer": {"method": "r²SCAN+rVV10 without spin–orbit coupling", "band_gap_eV": 0}}, "structure_before_relaxing": {"lattice_angstrom": [[3.7731, 0.0, 0.0], [0.0, 12.5684, 0.0], [0.0, 0.0, 25.92]], "symbols": ["Ta", "Os", "Te", "Te", "Te", "Te", "Te", "Te", "Ta", "Os", "Te", "Te", "Ta", "Te", "Te", "Te", "Os", "Te", "Ta", "Te", "Te", "Os", "Te", "Te"], "positions_angstrom": [[1.887, 0.749, 9.635], [0.0, 2.967, 9.404], [1.887, 2.473, 7.546], [0.0, 1.352, 11.578], [0.0, 11.744, 8.127], [1.887, 10.671, 10.956], [1.887, 4.366, 10.802], [0.0, 5.469, 8.183], [0.0, 9.099, 9.409], [1.887, 6.861, 9.597], [1.887, 8.501, 7.463], [0.0, 7.332, 11.449], [0.0, 11.82, 16.514], [1.887, 11.217, 18.457], [1.887, 0.824, 15.006], [0.0, 1.898, 17.835], [1.887, 9.601, 16.282], [0.0, 10.096, 14.424], [1.887, 3.47, 16.288], [0.0, 8.202, 17.68], [1.887, 7.1, 15.062], [0.0, 5.708, 16.475], [0.0, 4.067, 14.342], [1.887, 5.237, 18.327]], "layer": [0, 0, 0, 0, 0, 0, 0, 0, 0, 0, 0, 0, 1, 1, 1, 1, 1, 1, 1, 1, 1, 1, 1, 1]}, "structure": {"lattice_angstrom": [[3.7468, 0.0, 0.0], [0.0, 12.344, 0.0], [0.0, 0.0, 25.92]], "symbols": ["Ta", "Os", "Te", "Te", "Te", "Te", "Te", "Te", "Ta", "Os", "Te", "Te", "Ta", "Te", "Te", "Te", "Os", "Te", "Ta", "Te", "Te", "Os", "Te", "Te"], "positions_angstrom": [[1.873, 0.621, 9.675], [0.0, 2.832, 9.45], [1.873, 2.347, 7.614], [0.0, 1.222, 11.606], [0.0, 11.461, 8.105], [1.873, 10.363, 11.006], [1.873, 4.188, 10.858], [0.0, 5.276, 8.179], [0.0, 8.856, 9.444], [1.873, 6.633, 9.629], [1.873, 8.267, 7.507], [0.0, 7.099, 11.467], [0.0, 11.718, 16.476], [1.873, 11.117, 18.408], [1.873, 0.877, 14.936], [0.0, 1.997, 17.797], [1.873, 9.51, 16.256], [0.0, 9.988, 14.415], [1.873, 3.49, 16.209], [0.0, 8.144, 17.694], [1.873, 7.077, 14.993], [0.0, 5.715, 16.414], [0.0, 4.09, 14.28], [1.873, 5.239, 18.25]], "layer": [0, 0, 0, 0, 0, 0, 0, 0, 0, 0, 0, 0, 1, 1, 1, 1, 1, 1, 1, 1, 1, 1, 1, 1]}, "run_times": ["r²SCAN+rVV10 relaxation of the lattice in the DFT code, 2 runs (24 atoms): 931 to 2,572 s each on 16 vCPUs (Intel Xeon).", "r²SCAN+rVV10 relaxation, 3 runs (12 to 24 atoms): 139 to 260 s each on 16 vCPUs (AMD EPYC, Intel Xeon).", "r²SCAN+rVV10 single points, 13 runs (24 atoms): 102 to 1,137 s each on 16 vCPUs (AMD EPYC, Intel Xeon).", "r²SCAN+rVV10 band edges, 2 runs (12 to 24 atoms): 31 to 59 s each on 16 vCPUs (AMD EPYC)."]}